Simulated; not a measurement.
{"formula": "C8H12Br2Se", "space_group": "C2/c", "property": "effective masses", "method": {"name": "r²SCAN+rVV10 without spin–orbit coupling or phonons, as the bare bands' conductivity masses, averaged over each edge's carriers at 300 K", "program": "The DFT code and BoltzTraP2 26.3.1", "known_error": "We have no test on crystals of molecules, whose masses depend strongly on the functional, and whose real carriers often hop as small polarons."}, "notes": ["A carrier's mass is the harmonic mean over directions.", "The distance to the next band is the least at one k-point, among the states within 0.1 eV of the edge.", "Coordinates of k are in the reciprocal axes of the conventional cell.", "The remaining notes are on the crystal's structure and ground state.", "In a crystal of molecules, the gap in r²SCAN+rVV10 was typically 35 to 45% narrower than by G₀W₀ in our tests."], "structure": {"cell": {"a": 12.643, "b": 10.085, "c": 7.565, "beta": 96.05}, "sites": [["C", "8f", 0.0218, 0.2236, 0.0132], ["C", "8f", 0.075, 0.1507, 0.4265], ["C", "8f", 0.0887, 0.3043, 0.1532], ["C", "8f", 0.1427, 0.2347, 0.3152], ["H", "8f", 0.0054, 0.2917, 0.5943], ["H", "8f", 0.05, 0.0611, 0.3531], ["H", "8f", 0.0734, 0.1508, 0.9573], ["H", "8f", 0.125, 0.1172, 0.5448], ["H", "8f", 0.1478, 0.3607, 0.0897], ["H", "8f", 0.1897, 0.3068, 0.3969], ["Se", "4e", 0, 0.4425, 0.25], ["Br", "8f", 0.2427, 0.3854, 0.7649]], "relaxed_in": "r²SCAN+rVV10", "starting_structure": "a measured one from the Crystallography Open Database"}, "values": {"electron_mass_mₑ": 0.74, "electron_masses_by_direction_mₑ": {"along a": 0.43, "along b": 0.61, "normal to the ab plane": 14}, "electron_density_of_states_mass_mₑ": 1.8, "effective_density_of_conduction_states_at_300_K_per_cm3": 6e+19, "conduction_bottom_at": "near k = (0.99, 0, −0.21)", "distance_to_the_next_conduction_band_eV": 0.0, "hole_mass_mₑ": 1.4, "hole_masses_by_direction_mₑ": {"at 9° from the normal to the bc plane": 1.0, "at 9° from c": 1.6, "along b": 1.7}, "hole_density_of_states_mass_mₑ": 1.3, "effective_density_of_valence_states_at_300_K_per_cm3": 3.7e+19, "valence_top_at": "zone-boundary point k = (1, 0, 0)", "distance_to_the_next_valence_band_eV": 0.5}, "ground_state": {"method": "r²SCAN+rVV10", "program": "dft", "energy_above_hull_meV_per_atom": 82, "magnetic_order": "none"}, "notes_on_the_results": {"notes": ["The conduction band comes within 0.02 eV of its bottom at the zone-boundary point k = (1, 0, 0) too."]}, "run_times": {"this_property": ["r²SCAN+rVV10 single point with band energies, 7 runs (46 atoms, 24 k-points): from 5 s (bands at 1 k-point) to 34 s (bands at 320 k-points) on 16 vCPUs, summing to 2.2 min.", "BoltzTraP2, band interpolation and Boltzmann transport (46 atoms, 4 bands, 591 irreducible k-points): 18 s on 4 vCPUs (AMD EPYC).", "Together these used 36 vCPU-minutes."]}}